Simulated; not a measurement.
{"formula": "K2Yb2BiAs", "space_group": "P4mm", "property": "relaxed structure and formation energy", "method": {"name": "r²SCAN+rVV10", "program": "dft", "known_error": "On compounds with a large volume per atom in our tests, it missed measured formation enthalpies by 0.06 eV per atom and volumes by 1.7% on average. Its competing phases and elements may have used any of our builds. Put on one zero, their energies agreed within 0.13 meV per atom in nine of ten, but about one magnetic run in fifty ended in another state."}, "notes": ["A learned potential took the relaxation's first steps, and DFT finished it. No distortion of lower symmetry was looked for, except any that an order of spins or orbitals brings, so the crystal may be unstable against one.", "The hull is built from a list of measured and predicted phases of these elements, in the same method. Most of those were relaxed by a learned potential and then loosely by DFT, which in a few left the potential's cell as it was.", "Without spin–orbit coupling, which lowers free atoms of Tl, Pb, Bi and Po, the cohesive energy is too high.", "A label such as K1 counts that element's sites, in the structure's order.", "The formation energy is relative to bcc K, fcc Yb, rhombohedral Bi and grey As.", "Our list of phases has no other structure of this formula, so none was compared.", "r²SCAN binds trivalent Yb too weakly, by about 0.6 eV for each Yb atom beyond its usual error, and divalent YbCl₂ by 0.4, in our tests against measurement.", "With spin–orbit coupling a gap in r²SCAN+rVV10 is usually too narrow, so it needn't be nearer the real one than the gap without."], "caution": "Some of these results are doubtful; see the notes after them.", "structure": {"cell": {"a": 5.116, "c": 8.145}, "sites": [["K", "1a", 0, 0, 0], ["K", "1b", 0.5, 0.5, 0.2581], ["Yb", "2c", 0.5, 0, 0.6512], ["Bi", "1a", 0, 0, 0.4226], ["As", "1b", 0.5, 0.5, 0.8266]], "relaxed_in": "r²SCAN+rVV10", "before_relaxation": {"source": "a calculated one from the Open Quantum Materials Database", "space_group": "P4mm", "cell": {"a": 5.216, "c": 8.194}, "sites": [["K", "1a", 0, 0, 0], ["K", "1b", 0.5, 0.5, 0.2641], ["Yb", "2c", 0.5, 0, 0.6518], ["Bi", "1a", 0, 0, 0.4251], ["As", "1b", 0.5, 0.5, 0.8301]]}}, "values": {"formation_energy_eV_per_atom": -0.881, "energy_above_hull_meV_per_atom": 93, "cohesive_energy_eV_per_atom": 2.87, "band_gap_eV": 0.11, "gap_is_direct": true, "least_direct_gap_eV": 0.11, "density_g_per_cm3": 5.52, "volume_Å3_per_atom": 35.52, "magnetic_order": "none", "formation_energy_with_spin_orbit_eV_per_atom": -0.855, "band_gap_with_spin_orbit_eV": 0.0, "states_at_fermi_level_with_spin_orbit_per_eV_per_atom": null, "dimensions_of_bonding": 3, "is_polar": true, "nearest_neighbours_Å": {"Yb–As": 2.93, "Yb–Bi": 3.16, "K–Bi": 3.44, "K–As": 3.51}, "neighbours": {"K1": "1 Bi at 3.44 Å, 4 Yb at 3.82 Å, 4 As at 3.88 Å and 4 K at 4.18 Å", "K2": "1 As at 3.51 Å, 4 Bi at 3.86 Å, 4 Yb at 4.10 Å and 4 K at 4.18 Å", "Yb": "2 As at 2.93 Å, 2 Bi at 3.16 Å, 4 Yb at 3.62 Å and 2 K at 3.82 Å", "Bi": "4 Yb at 3.16 Å and 5 K (1 at 3.44 and 4 at 3.86 Å)", "As": "4 Yb at 2.93 Å and 5 K (1 at 3.51 and 4 at 3.88 Å)"}, "lowest_mixture_of_other_formulas": [{"formula": "Yb4As3", "space_group": "I-43d", "share_of_atoms": 0.389, "formation_energy_eV_per_atom": -1.538, "structure_is_from": "the Materials Project"}, {"formula": "K3Bi", "space_group": "P6_3/mmc", "share_of_atoms": 0.333, "formation_energy_eV_per_atom": -0.507, "structure_is_from": "the Materials Project"}, {"formula": "Yb4Bi3", "space_group": "I-43d", "share_of_atoms": 0.194, "formation_energy_eV_per_atom": -1.065, "structure_is_from": "the Materials Project"}, {"formula": "K", "share_of_atoms": 0.083}], "energy_above_that_mixture_meV_per_atom": 93}, "notes_on_the_results": {"notes": ["The values with spin–orbit coupling rest on a further run, with no atom moved. All the others leave it out. In our tests on four compounds of Pb, formation energies lay 0.12 eV per atom below measured enthalpies on average without the coupling, and 0.03 below with it. The states vary steeply with energy near the Fermi level, so their average can be far from the density at that level itself.", "With a gap as narrow as this crystal's, r²SCAN+rVV10 can put the wrong valley lowest, as it does in Ge.", "No moments survive from a start with parallel spins.", "The band gap is direct, at M. The valence bands are as high at a point near k = (0.31, 0, 0.5), to within 0.01 eV. r²SCAN puts ytterbium's filled 4f states too high, so the real gap may be much wider than r²SCAN's. Here k is in the reciprocal axes of the conventional cell.", "With spin–orbit coupling it has no gap, as the valence and conduction bands touch."]}, "run_times": {"relaxation_and_ground_state": ["The learned potential PET-MAD, first guess at the structure, which DFT may not use (6 atoms): 12 s on 4 vCPUs (Intel Xeon).", "r²SCAN+rVV10 single point, 5 runs (6 atoms): from 11 s (75 k-points, light settings) to 21 s (256 k-points) on 4 vCPUs (Intel Xeon), summing to 78 s.", "r²SCAN+rVV10 relaxation, 2 runs (6 atoms): 19 s (192 k-points, 2 steps) and 32 s (96 k-points, 6 steps) on 4 vCPUs (Intel Xeon).", "r²SCAN+rVV10 single point with band energies, 2 runs (6 atoms, 100 k-points): 20 s (bands at 20 k-points) and 27 s (bands at 65 k-points) on 4 vCPUs (Intel Xeon).", "r²SCAN+rVV10+SOC single point with band energies (6 atoms, 75 k-points, bands at 11 k-points): 22 s on 16 vCPUs (Intel Xeon).", "r²SCAN+rVV10+SOC single point with density of states (6 atoms, 108 k-points, 864-point k-mesh for the density of states): 22 s on 16 vCPUs (Intel Xeon).", "Together these used 24 vCPU-minutes."]}}